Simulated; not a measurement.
{"defect": "a vacancy of O", "passivant": "F", "place": "6.0 Å into the β-Ga₂O₃ from interface 1, β-Ga₂O₃(-201) under amorphous Al₂O₃", "stack": "amorphous Al₂O₃ on β-Ga₂O₃(-201)", "series": ["the passivants of one O vacancy (at O65, a vacancy of O) in a stack of amorphous Al₂O₃ on β-Ga₂O₃(-201), by the passivant", "F at the O vacancy of β-Ga₂O₃ in a stack of amorphous Al₂O₃ on β-Ga₂O₃(-201), by its depth at interface 1, β-Ga₂O₃(-201) under amorphous Al₂O₃"], "model": "The clean cell has 270 atoms and is 10.6 × 10.6 Å in the plane. It repeats 14 Å of β-Ga₂O₃ and 11 Å of amorphous Al₂O₃, with no vacuum. The periodic stack has 14 Å of β-Ga₂O₃(-201), at its own lattice, and 11 Å of amorphous Al₂O₃, with two abrupt interfaces and no hydrogen. The glass was melted and quenched between the crystal's faces, with springs to keep the crystal whole, on the learned potential NEP89, and then annealed on the learned potential PET-MAD, while a restraint kept the layers from polarising along the normal. This one was chosen from 8 that r²SCAN relaxed, by their energies, gaps, built-in fields and odd coordinations. r²SCAN aged it by keeping whichever of 350 local disturbances lowered it, and relaxed its atoms and its period. It keeps a mean in-plane tension of 4 GPa, the interfaces' own included. It is one model of many possible local structures. The Al₂O₃ has partly ordered, following the crystal, with its O in five planes, so it is no true glass, though its band edges are taken as the glass's.", "method": "Plane-wave PAW DFT in our DFT code, with waves that fade out about a cutoff of 510 eV and end at 561, the one k-point (¼, ¼, ¼) and 0.01 eV of Gaussian smearing. The meta-GGA r²SCAN and the screened hybrid HSE06 each relaxed all the atoms, at a fixed lattice. The learned potential PET-MAD, which knows no charge, relaxed 52 starts of the bare defect and 46 with the passivant, and proposed their forms. Rough neutral single points, and then the relaxed states' orbitals, suggested which charges could be stable with the Fermi level between about 0.0 and 4.4 eV on HSE06's scale below. No charge past ±4 was tried, nor past ±2 in a cell that differs from the clean one only by an O atom or an added H. r²SCAN relaxed the likeliest forms, and any that were built by rule, with the charge +2, +1, 0 or −1 when bare and +1 or 0 with the passivant. In each charge that the bare defect or the passivated one held, it also relaxed any new form among the lowest two that another learned potential found from those forms and 32 or more distortions. For the bare and the passivated defect that search had two rounds, whose starts and forms are counted together, repeats included. The second had more and other distortions, and handed up to twice as many forms to r²SCAN. HSE06 relaxed the lowest of them, and further starts. Each charge's lowest state was then solved again with a free spin and a search for lower electronic states. A charge counts only if it stays at the defect, and its periodic images are removed by this study's own solution of Komsa and Pasquarello's model for layered dielectrics. The single points are only of the charges that HSE06 holds. So small a cell can't show a shallow level. A layer's band edges are calculated apart, in the same functional on a k-mesh, and lined up by the potential at its inner atoms. They are the bulk material's, and lack a thin layer's confinement, though a monolayer's are those of the lone sheet. A crystal's have r²SCAN's shift from spin–orbit coupling, which nothing else has, and a glass's lie in the tails of its bands. No energy has vibrations or temperature.", "known_errors": "Against 10 measured activation energies of H₂'s reaction with dangling bonds and of the H's loss, with zero-point terms, HSE06 was 0.35 eV off on average (16% of their size). That missed our marks, but beat predicting no change between like cases. The others' mean misses were: HISS 0.36 eV (17%), r²SCAN 0.39 eV (18%). At the Si and Ge of a channel, its barriers counted from H₂ in the gas were on average 0.33 eV too low (21%), and its energies to free an H atom 0.48 eV too high (18%). Some of the measured barriers count from H₂ dissolved in the oxide, which could move that first error by 0.1 eV (6%) either way. Those are all in Si, SiGe, SiC or SiO₂, and no other material's, passivant's or step's energy was checked. r²SCAN's anharmonic X–H stretches were on average 2.6% from 12 measured ones, some of them on free surfaces. That failed our check, as it did no better between like cases than predicting no change. Against 10 measured levels of dangling bonds at Si and SiC under SiO₂, HSE06 was 0.58 eV off on average (28% of the gap). That failed our check, as it did no better between like cases than predicting no change. On Si its +1/0 levels were on average 0.31 eV too low (28%), and its 0/−1 levels 0.13 eV too high (12%). On SiC those of a C adatom over a second-layer C, which may not be the measured centre, were 2.01 eV too high (62%). Against 46 measured levels of main-group defects in bulk crystals, placed in the middle of such stacks' channels, HSE06 gave a value for 43, and was 0.13 eV off on average (7% of the gap). That missed our marks, but beat predicting no change between like cases. Against 24 measured levels of transition metals placed likewise, HSE06 was 0.18 eV off on average (13% of the gap). That passed our check. Against 9 measured levels in insulators, which are less surely assigned, HSE06 gave a value for 7, and was 0.54 eV off on average (8% of the insulator's calculated gap), mostly too low. That missed our marks, but beat predicting no change between like cases. Against 36 measured valence offsets at insulators, HSE06 was 0.73 eV off on average (36% of their size), mostly too low. That missed our marks, but beat predicting no change between like cases. HSE06's isotropic hyperfine couplings were a median of 22% from 9 measured ones. That missed our marks, but beat predicting no change between like cases. This stack's HSE06 barrier for holes from β-Ga₂O₃ into amorphous Al₂O₃, as a mean over its interfaces, is 0.77 eV (14% of the latter layer's calculated gap) under the median of 3 laboratories' measurements, which span 0.8 eV. A 4×4 k-mesh moved r²SCAN's formation energies of seven defects by up to 0.03 eV (about 1%) in a stack on Si that is 12 Å wide, and a Si vacancy's by 0.18 eV (about 5%) in one of 11 Å. The search for forms had one round unless the method says two, and it can miss a lower one, above all in a glass. After one round, a harder search put some charge over 0.1 eV lower in r²SCAN in 18 of 70 random defects, by 0.55 eV on average (19% of those formation energies) and up to 1.3. After two, a third round did so in 8 of 50 others, by 0.47 eV on average (23% of those formation energies) and up to 1.0. A state with fewer than two unpaired electrons had our DFT code's light search for lower electronic states, and its standard one lowered none of 180 such states. In 139 defects, VASP's r²SCAN levels on the same structures differed by 0.02 eV on average (0.8% of the first layer's HSE06 gap). In 73 cases drawn at random, a wider search from another seed found a passivated form over 0.1 eV lower in r²SCAN for 21, by up to 3.44 eV (74% of its binding energy). In 69 cases, VASP's r²SCAN binding energy on the same structures differed by 0.03 eV on average (0.5%).", "notes": ["The lone interstitial: In HSE06's charge −1 it brings the new bonds Ga37–F271 and Ga38–F271. Charge +1 is lower in part of the gap, with holes in a new bond between two of the stack's anions beside the F.", "In HSE06 the valence band of amorphous Al₂O₃ reaches into the gap of β-Ga₂O₃, to 0.70 eV, so a level or a Fermi level under that lies in that band.", "With the passivant: Other charges were tried only in r²SCAN, which gave none that HSE06 took up. This cell can't show a shallow level."], "conventions": "Edges, levels and orbitals count from each functional's own valence edge of β-Ga₂O₃, where that layer comes nearest to the bare defect, though a lone interstitial inside that layer counts from the edge at its own place. A built-in field makes that edge vary with depth, which moves any energy that changes the charge. A binding energy is what it takes to remove the passivant, and a reaction energy is negative where passivation gives energy off. An energy at an edge or at mid-gap has the Fermi level there in β-Ga₂O₃, and each defect in its lowest held charge. Atoms keep their numbers in the clean stack, added ones follow those, and z runs across the layers. Each near atom is at its periodic image nearest the defect, so a bond may cross the cell's edge. An IAO charge is an atom's charge in our DFT code's intrinsic atomic orbitals.", "band_edges_eV": {"HSE06": {"β-Ga₂O₃": {"valence": 0.0, "conduction": 4.19}, "amorphous Al₂O₃": {"valence": 0.7, "conduction": 6.13}}, "HISS": {"β-Ga₂O₃": {"valence": 0.0, "conduction": 5.35}, "amorphous Al₂O₃": {"valence": 0.76, "conduction": 7.27}}, "TASK": {"β-Ga₂O₃": {"valence": 0.0, "conduction": 4.22}, "amorphous Al₂O₃": {"valence": 0.75, "conduction": 6.86}}, "r²SCAN": {"β-Ga₂O₃": {"valence": 0.0, "conduction": 3.02}, "amorphous Al₂O₃": {"valence": 0.69, "conduction": 5.06}}, "G₀W₀ from HSE06, in the bulk crystal, on HSE06's scale, with no like correction to the defect's levels": {"known_error": "G₀W₀'s edges aren't shown to be better than the hybrids'. It has no vertex terms or vibrations, its gap of Si is 1.41 eV, or 26% over the 1.12 measured at room temperature, and a start from r²SCAN made seven crystals' gaps 6 to 15% narrower.", "β-Ga₂O₃": {"valence": -1.09, "conduction": 4.38}}}, "binding_energy_eV": {"against a free F atom": {"with both in charge +1": {"HSE06": 6.28, "HISS": 6.57, "r²SCAN": 6.54}, "at the valence edge": {"HSE06": 2.69, "HISS": 2.25, "r²SCAN": 3.96}, "at mid-gap": {"HSE06": 4.78, "HISS": 4.92, "r²SCAN": 5.47}, "at the conduction edge": {"HSE06": 4.93, "HISS": 4.82, "r²SCAN": 5.5}}, "against interstitial F, as found at one place 4.5 Å into the β-Ga₂O₃": {"at the valence edge, with that as the fluoride ion": {"HSE06": 4.36, "r²SCAN": 4.41}, "at mid-gap, with that as the fluoride ion": {"HSE06": 4.36, "r²SCAN": 4.41}, "at the conduction edge, with that as the fluoride ion": {"HSE06": 2.41, "r²SCAN": 2.94}, "at the valence edge, with that in its lowest charge, which in HSE06 is +1": {"r²SCAN": 2.63}}}, "reaction_energy_at_mid-gap_eV": {"exchanging atoms with F₂ molecules": {"HSE06": -4.0, "HISS": -4.28, "r²SCAN": -4.61}, "from HF, giving off 1/2 H₂": {"r²SCAN": -1.8}}, "effect on the gap of β-Ga₂O₃": {"bare, it has a deep level in the gap; with the passivant, it has the charge +1 across the gap, as a fixed charge or an ionised donor": ["HSE06", "HISS", "r²SCAN"]}, "lowest_held_charges_as_the_Fermi_level_rises_through_that_gap": {"bare": {"HSE06": ["+2", "0"], "HISS": ["+2", "0"], "TASK": ["+2", "0"], "r²SCAN": ["+2", "0"]}, "passivated": {"HSE06": ["+1"], "HISS": ["+1"], "r²SCAN": ["+1"]}}, "charge_transition_levels_eV": {"bare": {"+2/+1, which are never the lowest together in HSE06": {"HSE06": 3.59, "HISS": 4.33, "TASK": 2.77, "r²SCAN": 2.59}, "+2/0": {"HSE06": 3.22, "HISS": 3.96, "TASK": 2.47, "r²SCAN": 2.28}, "+1/0, which are never the lowest together in HSE06": {"HSE06": 2.85, "HISS": 3.6, "TASK": 2.16, "r²SCAN": 1.98}}, "passivated": "No deep level was found."}, "agreement_of_the_functionals": {"spread_of_the_binding_energy_at_mid-gap": "0.69 eV, or 14% of HSE06's binding energy", "all_give_the_reaction_with_the_elements_one_sign": true, "all_give_one_effect_on_the_gap": true}, "bare_at_mid-gap_in_HSE06": [{"charge": "+2", "net_spin_moment_mu_B": 0, "atoms": [{"atom": "Ga42", "bonds_angstrom": {"O105": 1.799, "O99": 1.805, "O92": 1.807, "O136": 2.056}, "bond_angles_degrees": [85.4, 85.6, 115.6, 116.0, 116.0, 133.2], "iao_charge": 1.14, "iao_charge_in_the_clean_stack": 1.14}, {"atom": "Ga33", "bonds_angstrom": {"O86": 1.842, "O76": 1.897, "O79": 1.932, "O70": 2.0, "O62": 2.093}, "iao_charge": 1.14, "iao_charge_in_the_clean_stack": 1.12}, {"atom": "Ga27", "bonds_angstrom": {"O74": 1.845, "O75": 1.914, "O83": 1.919, "O62": 1.972, "O66": 2.052}, "iao_charge": 1.13, "iao_charge_in_the_clean_stack": 1.12}, {"atom": "Ga26", "bonds_angstrom": {"O71": 1.844, "O84": 1.902, "O75": 1.927, "O70": 1.976, "O63": 2.061}, "iao_charge": 1.14, "iao_charge_in_the_clean_stack": 1.12}], "distances_across_the_defect_angstrom": {"Ga27–Ga26": 3.33, "Ga33–Ga27": 3.41, "Ga33–Ga26": 3.43, "Ga42–Ga33": 4.4, "Ga42–Ga26": 4.46, "Ga42–Ga27": 4.5}, "new_bonds_angstrom": {"Ga42–O136": 2.06}, "largest_move_of_a_host_atom_angstrom": {"within 5 Å": 0.98, "beyond": 0.17}, "localised_orbitals": [{"eV": 4.25, "spin": "both", "filling": 0.0, "share_on_the_near_atoms": 0.38, "largest_shares": {"Ga27": 0.05, "Ga33": 0.05, "Ga26": 0.05, "O70": 0.03}}], "included_correction_for_periodic_images_eV": 0.25}], "passivated_in_HSE06": [{"charge": "+1", "net_spin_moment_mu_B": 0, "atoms": [{"atom": "F271", "bonds_angstrom": {"Ga42": 1.957}, "iao_charge": -0.44}], "new_bonds_angstrom": {"Ga42–F271": 1.96}, "largest_move_of_a_host_atom_angstrom": {"within 5 Å": 0.26, "beyond": 0.06}, "included_correction_for_periodic_images_eV": 0.08, "near_atoms_angstrom": {"F271": [0.0, 0.0, 0.0], "Ga42": [-0.08, 0.11, 1.95], "Ga33": [-1.25, 1.3, -1.28], "Ga27": [-0.4, -1.88, -1.29], "Ga26": [1.92, 0.35, -1.26], "O70": [0.56, 1.51, -2.13], "O75": [1.18, -1.2, -2.14], "O62": [-1.51, -0.54, -2.24], "O76": [-2.7, -0.21], "O92": [-0.57, -1.59, 2.25], "O79": [-0.58, 2.76, -0.19], "O99": [1.63, 0.56, 2.24], "O83": [0.62, -2.81, 0.05], "O84": [2.83, -0.7, 0.05], "O66": [-2.14, -2.12, -0.21], "O63": [2.2, 2.09, -0.18], "O105": [-1.27, 1.35, 2.47]}}], "charges_tried_and_not_held_with_the_passivant": {"r²SCAN": {"0": "an electron lay in the stack's own empty states, wholly or in part"}}, "run_times": ["r²SCAN relaxation in our DFT code, 40 runs (269 to 271 atoms): 60 to 1,546 s each on 16 vCPUs (AMD EPYC, AMD EPYC 9755, Intel Xeon, Intel Xeon 6975P-C, Intel Xeon Platinum 8259CL, Intel Xeon Platinum 8488C).", "search of the defect's forms with the learned potential PET-MAD, 6 runs (269 to 271 atoms): 241 to 430 s each on 16 vCPUs (AMD EPYC, Intel Xeon).", "r²SCAN single point with a search for lower states in our DFT code, 4 runs (270 to 271 atoms): 108 to 325 s each on 16 vCPUs (AMD EPYC, AMD EPYC 9755, Intel Xeon 6975P-C).", "r²SCAN rough single points on the proposed forms in our DFT code, 14 runs (269 to 271 atoms): 45 to 325 s each on 16 vCPUs (AMD EPYC, AMD EPYC 9755, Intel Xeon, Intel Xeon 6975P-C).", "r²SCAN relaxation in our DFT code, 10 runs (269 to 270 atoms): 10 to 19 s each on one H100.", "relaxations with a learned potential, and not DFT, 14 runs (269 to 271 atoms): 8 to 21 s each on one shared H100.", "r²SCAN single point with a search for lower states in our DFT code, 4 runs (269 to 270 atoms): 11 to 17 s each on one H100.", "HSE06 relaxation in our DFT code, 4 runs (270 to 271 atoms): 278 to 1,284 s each on 16 vCPUs (AMD EPYC, Intel Xeon, Intel Xeon 6975P-C).", "HSE06 single point with a search for lower states in our DFT code, 4 runs (270 to 271 atoms): 558 to 1,859 s each on 32 vCPUs (AMD EPYC, Intel Xeon).", "HSE06 relaxation in our DFT code, 5 runs (269 to 270 atoms): 14 to 24 s each on one H100.", "HSE06 single point with a search for lower states in our DFT code, 4 runs (269 to 270 atoms): 35 to 42 s each on one H100.", "HISS single point with a search for lower states in our DFT code, 4 runs (269 to 270 atoms): 50 to 70 s each on one H100.", "HISS single point with a search for lower states in our DFT code (270 atoms): 734 s on 32 vCPUs (AMD EPYC).", "TASK single point with a search for lower states in our DFT code, 3 runs (269 atoms): 11 to 13 s each on one H100.", "TASK single point with a search for lower states in our DFT code (270 atoms): 107 s on 16 vCPUs (AMD EPYC)."]}